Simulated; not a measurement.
{"material": "amorphous Si₄₄Ge₁₉Te₃₇", "nominal_atomic_percent": {"Ge": 19.0, "Si": 44.0, "Te": 37.0}, "how_its_cells_were_made": "A learned potential (a NEP) cooled 6 melts of about 100 atoms (starting temperature 1200 K) at 0.7 K/ps, under 0.3 GPa, and another, PET-MAD, annealed them. VASP, in r²SCAN+rVV10 without spin, then relaxed each glass's atoms and volume at 0 K. The melts were cooled under a load, which was chosen to bring six trial glasses near their measured densities. So fast a quench leaves more disorder than a real glass has, and the composition may really crystallise or unmix.", "cell": "Number 5 of 6. One cell's values scatter about the glass's.", "atoms_in_the_cell": {"Ge": 19, "Si": 44, "Te": 37}, "structure": {"method": "A learned potential's quench, last relaxed in r²SCAN+rVV10 by our DFT code.", "cubic_cell_side_angstrom": 14.352, "positions_angstrom": {"Ge": [[0.82, 0.78, 8.16], [9.87, 10.22, 10.93], [3.16, 1.96, 3.54], [11.15, 0.88, 13.51], [13.86, 1.93, 4.3], [4.2, 0.63, 6.84], [0.47, 12.98, 2.85], [13.41, 2.21, 1.79], [1.8, 0.01, 10.28], [6.74, 2.72, 5.57], [12.97, 12.44, 12.06], [6.15, 11.44, 6.76], [0.59, 1.33, 12.04], [13.34, 5.74, 13.77], [6.2, 8.43, 3.15], [4.46, 5.86, 0.85], [0.89, 1.42, 0.2], [3.57, 13.62, 0.75], [1.37, 0.4, 4.22]], "Si": [[10.24, 3.07, 4.03], [3.37, 9.38, 11.63], [11.03, 13.61, 4.34], [6.77, 7.57, 12.64], [8.96, 8.24, 12.0], [0.87, 4.57, 9.11], [1.18, 13.47, 0.67], [10.59, 11.23, 7.4], [12.69, 0.47, 11.73], [4.04, 0.35, 11.12], [5.03, 13.11, 8.08], [7.57, 12.96, 5.54], [2.25, 11.78, 6.48], [11.23, 8.64, 9.72], [11.84, 0.42, 1.4], [12.96, 0.03, 7.84], [12.19, 4.09, 0.87], [0.48, 11.84, 13.52], [5.14, 1.21, 4.72], [10.09, 0.94, 2.94], [10.61, 10.38, 0.26], [6.47, 13.92, 3.71], [12.47, 12.81, 2.58], [9.71, 11.96, 5.31], [1.49, 2.97, 7.59], [12.43, 10.58, 1.68], [4.1, 12.97, 12.83], [0.38, 3.72, 5.63], [13.37, 5.6, 6.26], [10.73, 11.68, 12.64], [13.64, 11.35, 10.01], [1.53, 12.04, 10.16], [3.81, 2.68, 8.06], [2.4, 11.44, 12.21], [5.17, 9.25, 13.08], [3.22, 11.68, 8.61], [0.2, 10.11, 0.72], [12.25, 0.78, 5.69], [4.23, 11.15, 5.31], [3.94, 2.65, 10.53], [12.77, 12.06, 7.94], [2.05, 14.08, 6.39], [9.57, 10.07, 3.9], [1.52, 8.2, 0.11]], "Te": [[11.46, 5.09, 3.05], [8.73, 11.63, 9.1], [14.2, 10.93, 6.12], [3.97, 8.68, 0.95], [7.76, 0.76, 1.88], [1.93, 7.36, 12.14], [5.21, 5.9, 3.42], [8.1, 4.34, 4.06], [4.79, 12.18, 2.81], [0.52, 6.32, 1.45], [2.36, 4.38, 4.18], [11.1, 2.93, 6.4], [13.64, 8.86, 10.41], [10.54, 7.92, 14.0], [8.04, 8.5, 5.09], [12.86, 5.17, 8.79], [9.21, 13.69, 12.76], [11.37, 0.94, 9.63], [3.5, 2.0, 0.86], [5.54, 4.33, 7.26], [0.98, 7.22, 6.51], [9.93, 6.56, 10.38], [5.89, 6.3, 10.59], [11.85, 9.0, 3.54], [8.66, 11.06, 1.72], [10.16, 3.25, 13.88], [2.55, 6.41, 8.71], [4.02, 8.72, 4.76], [6.23, 14.32, 9.94], [1.62, 3.74, 11.45], [1.55, 10.61, 2.83], [11.08, 8.74, 7.22], [5.71, 3.84, 11.86], [8.24, 0.8, 6.68], [6.23, 11.55, 13.02], [7.1, 6.17, 0.31], [4.36, 9.5, 9.3]]}}, "density": {"method": "The volume that VASP's r²SCAN+rVV10 gave after the learned potential's quench.", "known_error": "It was about 4% under the measured density in 32 chalcogenide glasses and films.", "g_per_cm3": 4.12}, "thermal_conductivity": {"method": "Calculated by the harmonic theory of Allen and Feldman, in r²SCAN+rVV10 without spin, by our plane-wave PAW DFT code. That relaxed the cell's atoms again at its volume, to 0.003 eV/Å, and found its force constants by perturbation theory, at 300 eV and Γ. They were interpolated to 4×4×4 wavevectors. The long-ranged forces of the Born charges are left out in this cell, where the filled and empty levels at that k-point, which may be a defect's, lie within 0.5 eV, and the levels there are smeared by 0.05 eV. A mode's diffusivity sums its couplings to the others by the heat flux, and we gave that sum's delta function a Gaussian's standard deviation of 0.53 meV, which is four spacings of the lower half of the modes. The modes have Bose–Einstein statistics, and the structure is frozen at every temperature. Anharmonicity, the long free paths of sound waves, any electrons' heat and a film's interfaces are left out.", "known_error": "It usually reads low, and it failed its check on changes. For about 35 chalcogenide glasses and films at room temperature, it gave a median of about 0.75 of the measured value, and 0.6 to 1.15 for eight in ten. Most bulk selenides read about 0.7, as did Ge₂Sb₂Te₅, the best-measured film, while one laboratory's films and two Te-rich glasses mostly read high. It followed the changes among bulk Ge–Ga–Se glasses, but among like tellurides it did worse than assuming none. Other temperatures are unchecked, and many such glasses soften or crystallise below 600 K.", "at_300_k_w_per_m_k": 0.155, "along_x_y_and_z_at_300_k_w_per_m_k": [0.17, 0.119, 0.177], "by_temperature_w_per_m_k": {"100 K": 0.131, "150 K": 0.143, "200 K": 0.15, "250 K": 0.153, "300 K": 0.155, "400 K": 0.157, "500 K": 0.158, "600 K": 0.159}}, "run_times": ["r²SCAN+rVV10 relaxation, perturbation theory and Allen–Feldman sums in our DFT code (100 atoms): 602 s on 16 vCPUs (AMD EPYC)."]}